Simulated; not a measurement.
{"formula": "Li3CeSc2Te6", "space_group": "C2/m", "property": "refractive index and optical absorption", "method": {"name": "r²SCAN+rVV10 by independent particles, moved to HSE06's gap, without excitons, local fields, phonons or spin–orbit coupling", "program": "dft", "known_error": "We have no test on magnets, and in our tests on 54 other crystals with direct gaps over 1.2 eV, it missed the refractive index measured below the gap by 3% on average."}, "notes": ["Spin–orbit coupling, which is left out, splits a partly filled f shell, and may change the gap and this spectrum markedly.", "The onsets share the error of HSE06's gap. We have no test on such magnets, and in our tests on 44 magnetic insulators of 3d metals HSE06 missed the measured gap by 0.7 eV on average.", "The remaining notes are on the crystal's structure and ground state.", "r²SCAN leaves the 4f electron of trivalent Ce at the Fermi level, which can make an insulator a metal. A partly filled 4f shell has several states in r²SCAN, and a calculation can end in one that is up to 0.1 eV per atom above the lowest.", "Beside the open 4f shell of trivalent Ce, Eu or Yb, the gap in r²SCAN+rVV10 usually opens at the 4f levels, and was 4 to 8 times too narrow in our tests on five oxides.", "r²SCAN+rVV10 can choose the wrong magnetic order, or give one to a crystal that really has none."], "caution": "Some of these results are doubtful; see the notes after them.", "structure": {"cell": {"a": 7.391, "b": 12.81, "c": 7.379, "beta": 109.61}, "sites": [["Li", "2a", 0, 0, 0], ["Li", "4g", 0, 0.3377, 0], ["Ce", "2d", 0, 0.5, 0.5], ["Sc", "4h", 0, 0.1674, 0.5], ["Te", "4i", 0.2293, 0, 0.7506], ["Te", "8j", 0.2392, 0.1772, 0.2507]], "relaxed_in": "r²SCAN+rVV10", "starting_structure": "a calculated one from the Alexandria database"}, "values": {"refractive_index_at_long_wavelengths": 2.75, "electronic_permittivity": 7.59, "refractive_index_at_589_nm": 3.08, "refractive_index_at_589_nm_by_polarisation": {"perpendicular to the ab plane": 2.9, "at 19° from b": 3.16, "at 19° from a": 3.17}, "birefringence_at_long_wavelengths": 0.159, "birefringence_at_589_nm": 0.272, "abbe_number": null, "onset_of_direct_absorption_at_1_per_μm_eV": 2.65, "onset_above_band_gap_eV": 1.18, "onset_of_direct_absorption_at_10_per_μm_eV": 2.86, "direct_absorption_at_589_nm_per_μm": 0.28, "efficiency_of_an_ideal_solar_cell_0.5_μm_thick_by_direct_absorption_percent": 11.6}, "ground_state": {"method": "r²SCAN+rVV10", "program": "dft", "energy_above_hull_meV_per_atom": 28, "magnetic_order": "antiferromagnetic", "kind_of_order_is_decided_in_this_method": false}, "notes_on_the_results": {"notes": ["Every transition is moved up by 0.94 eV, which makes the least direct gap 1.48 eV, as in HSE06. That is also its band gap, to within 0.02 eV.", "The transition across r²SCAN+rVV10's least direct gap is weak: its Kane energy 2|p|²/m is 0.01 eV, as a mean over polarisations. That is summed over the 2 transitions within about 0.03 eV of the lowest. The first transition at that point whose mean Kane energy is 1 eV or more lies 1.78 eV higher.", "Direct absorption that is under 1 per μm, but can still matter in a thick piece, begins at the least direct gap of 1.48 eV.", "The polarisations' onsets lie close together: their spread, from where one reaches 1 per μm to where all do, is 0.05 eV.", "Up to 8 eV, the mean ε₂, smoothed by 0.1 eV, has peaks of 12 at 3.3 eV, 9.6 at 4.9 eV and 9.1 at 7.0 eV.", "Light of 589 nm lies above the direct gap, so the index there is the real part of a complex one, which we haven't tested and which can change fast with the wavelength. The mean index rises by 0.4078 from 656 to 486 nm, for an Abbe number of 5.1, which doesn't count, since the crystal absorbs at or near those wavelengths.", "Sunlight (AM1.5G) offers 30.0 mA/cm² above the band gap of 1.47 eV, of which a film 500 nm thick on a mirror, with no reflection at its front, absorbs 11.0. With only the radiative loss of a perfect absorber with that gap, a film's efficiency would be 11.6%. That is as uncertain as the absorption near the edge.", "The shift exceeds the gap that it corrects, so the strength of the absorption near the edge is uncertain. Where that absorption is strong, the index is uncertain too, even at long wavelengths. In a magnet one shift for all transitions is crude, and those within an ion's own shell, which colour many such crystals, are missing. If p, d or f levels of Te form a band edge, spin–orbit coupling mixes them, which can brighten a weak or forbidden transition, though not one that parity forbids. r²SCAN+rVV10 misplaces the f levels of Ce, so the transitions from or to them are unreliable.", "The remaining notes are on the crystal's structure and ground state.", "The magnetic order is undecided, since the lowest states are too close to rank with confidence."]}, "run_times": {"this_property": ["HSE06 single point with band energies, with its SCF unconverged (24 atoms, 12 k-points, bands at 7 k-points, spin-polarised): 4.3 min on 32 vCPUs (Intel Xeon).", "HSE06 single point with band energies (24 atoms, 12 k-points, bands at 7 k-points, spin-polarised): 24 min on 32 vCPUs (Intel Xeon).", "r²SCAN+rVV10 single point with independent-particle optics, 2 runs (24 atoms, 60 k-points, spin-polarised): 3.4 min (1 k-point for the optics, 81 empty bands) and 98 min (161 empty bands, k·p interpolation between the k-points) on 16 vCPUs (Intel Xeon).", "Together these used 42 vCPU-hours."]}}